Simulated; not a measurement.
{"formula": "Ag3PuCl2F6", "space_group": "C2/m", "property": "plasma frequency and Fermi velocity", "method": {"name": "r²SCAN+U (U = 1 eV on Pu)", "program": "The DFT code and BoltzTraP2 26.3.1", "known_error": "In our tests on 28 metals, its plasma frequencies missed the measured ones by 13% in the median and were mostly too high, most of all in the magnets Fe and FeSn, at 1.7 and 2.6 times the measured."}, "notes": ["BoltzTraP2 interpolated the bands from 688 irreducible k-points. The sums over the Fermi surface are at 300 K, without spin–orbit coupling. The plasma frequency is Drude's, unscreened. All electrons are taken to have one mean free path λ, which isn't calculated. Correlations that make electrons heavier are left out.", "In reality an actinide's 5f bands are much changed by spin–orbit coupling and by correlation, which are left out, so these figures are only a rough guide wherever those bands reach the Fermi level.", "These figures depend on the U, and this method can leave a real Mott insulator metallic.", "These are the figures of the magnetic order that is given, and can change much with that order.", "The remaining notes are on the crystal's structure and ground state.", "The ground state's two gaps alone don't show whether spin–orbit coupling has inverted the bands.", "r²SCAN+U can choose the wrong magnetic order, or give one to a crystal that really has none."], "caution": "The crystal's structure or ground state is in some doubt; see the notes after the results.", "structure": {"cell": {"a": 13.687, "b": 7.112, "c": 4.723, "beta": 91.61}, "sites": [["Ag", "2a", 0, 0, 0], ["Ag", "4f", 0.25, 0.25, 0.5], ["Pu", "2d", 0, 0.5, 0.5], ["Cl", "4i", 0.1768, 0, 0.2028], ["F", "4i", 0.3735, 0, 0.7313], ["F", "8j", 0.0614, 0.2863, 0.7484]], "relaxed_in": "r²SCAN+U (U = 1 eV on Pu)", "starting_structure": "a calculated one from the Alexandria database"}, "values": {"plasma_frequency_eV": 0.34, "rms_fermi_velocity_1e5_m_per_s": 0.67, "resistivity_times_mean_free_path_1e-16_ohm_m2": 416, "lowest_plasma_frequency_eV": 0.23, "highest_plasma_frequency_eV": 0.41, "resistivity_times_mean_free_path_along_best_axis_1e-16_ohm_m2": 325, "resistivity_times_mean_free_path_along_worst_axis_1e-16_ohm_m2": 627, "spin_polarisation_of_current_percent": 44}, "ground_state": {"method": "r²SCAN+U", "program": "dft", "energy_above_hull_meV_per_atom": 103, "magnetic_order": "ferromagnetic", "kind_of_order_is_decided_in_this_method": false}, "notes_on_the_results": {"notes": ["The plasma frequency is 0.41 eV at 13° from [101], 0.37 along b and 0.23 at 31° from c, with a root mean square of 0.34.", "The resistivity times λ is 325 × 10⁻¹⁶ Ω m² at 22° from [101], 394 along b and 627 at 30° from [10−1], with a harmonic mean of 416.", "The mean plasma frequency is 0.29 eV for the majority spin and 0.18 eV for the minority spin, which add in squares. In these sums the two spins have 0.17 and 0.03 states per eV and atom, with root-mean-square velocities of 0.61 and 0.91 × 10⁵ m/s. With one relaxation time, the current's spin polarisation is 44%, in favour of the majority spin.", "The remaining notes are on the crystal's structure and ground state.", "The ground state's moments on plutonium are the spins alone, without the orbital moments that spin–orbit coupling brings. The real moments on plutonium, and their order, may be quite different, or they may vanish.", "The magnetic order is undecided, since the lowest states are too close to rank with confidence.", "The crystal comes out as a metal with its U, which suits insulators: a U favours moments, and an order of charges or orbitals that would open a gap can be missed."]}, "run_times": {"this_property": ["r²SCAN+U single point with band energies, 6 runs (12 atoms, 384 k-points, spin-polarised): from 61 s (bands at 344 k-points) to 2.5 min (bands at 320 k-points) on 16 vCPUs, summing to 9.6 min.", "BoltzTraP2, band interpolation and Boltzmann transport, 3 runs (12 atoms, 8 bands): from 3 s (95 irreducible k-points) to 5 s (688 irreducible k-points) on 4 vCPUs (AMD EPYC), summing to 11 s.", "Together these used 2.6 vCPU-hours."]}}